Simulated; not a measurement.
{"series": "Responses to fields and strains: Fluorite oxides with 2 Al on cation sites and 1 anion vacancy, in a cell of 32 formula units, as a (001) film at 0% strain", "what_changes": "the host", "about": "These values are gathered from the members' own records, and the series may have further members that aren't given here. A pair of members is compared in the methods that have both. The methods disagree on it if two put it in opposite orders, each by more than any stated margin, and it's otherwise too close to tell if one is within that margin. Signs are counted likewise. A percentage is null where the mean size is within the margin. Agreement between methods doesn't show that they're right.", "quantities": [{"quantity": "the polar phase's static permittivity normal to the film", "methods_and_checks": ["DFT, for one domain at 0 K, from structures that the learned potential PET-MAD proposed. Each functional has its own relaxations. Against measurements, the static permittivity of stress-free cells in r²SCAN+rVV10 had errors of −31 to +145% (8 values) in HfO2 and its alloys and −11 to +27% (6 values) in ZrO2 and its alloys."], "members": [{"member": "Hf0.5Zr0.5O2", "r²SCAN+rVV10": 30.1, "r²SCAN": 30.1, "PBEsol": 31.4, "LDA": 28.6}, {"member": "HfO2", "r²SCAN+rVV10": 26.5, "r²SCAN": 25.9, "PBEsol": 27.5, "LDA": 25.6}, {"member": "ZrO2", "r²SCAN+rVV10": 38.1, "r²SCAN": 37.6, "PBEsol": 40.6, "LDA": 35.9}], "agreement": {"margin": 0.4, "all methods": {"on_each_member's_sign": {"agree": 3, "disagree": 0}, "on_each_pair's_order": {"agree": 3, "disagree": 0}}, "r²SCAN against r²SCAN+rVV10": {"on_each_member's_sign": {"agree": 3, "disagree": 0}, "on_each_pair's_order": {"agree": 3, "disagree": 0}, "mean_difference": -0.367, "mean_absolute_difference_as_percent_of_the_mean_size": 1.2, "mean_absolute_difference_in_changes_between_members_as_percent_of_their_mean_size": 5.2}, "PBEsol against r²SCAN+rVV10": {"on_each_member's_sign": {"agree": 3, "disagree": 0}, "on_each_pair's_order": {"agree": 3, "disagree": 0}, "mean_difference": 1.6, "mean_absolute_difference_as_percent_of_the_mean_size": 5.1, "mean_absolute_difference_in_changes_between_members_as_percent_of_their_mean_size": 12.9}, "LDA against r²SCAN+rVV10": {"on_each_member's_sign": {"agree": 3, "disagree": 0}, "on_each_pair's_order": {"agree": 3, "disagree": 0}, "mean_difference": -1.53, "mean_absolute_difference_as_percent_of_the_mean_size": 4.9, "mean_absolute_difference_in_changes_between_members_as_percent_of_their_mean_size": 11.2}}}, {"quantity": "the polar phase's e33, in C/m²", "methods_and_checks": ["DFT, for one domain at 0 K, from structures that the learned potential PET-MAD proposed. Each functional has its own relaxations. Signs are for an axis along the polarisation, as counted from the fluorite structure. This quantity wasn't checked against measurements in HfO2 or ZrO2."], "members": [{"member": "Hf0.5Zr0.5O2", "r²SCAN+rVV10": -1.37, "r²SCAN": -1.13, "PBEsol": -1.38, "LDA": -1.29}, {"member": "HfO2", "r²SCAN+rVV10": -1.43, "r²SCAN": -1.19, "PBEsol": -1.42, "LDA": -1.25}, {"member": "ZrO2", "r²SCAN+rVV10": -1.34, "r²SCAN": -1.01, "PBEsol": -1.4, "LDA": -1.5}], "agreement": {"margin": 0.015, "all methods": {"on_each_member's_sign": {"agree": 3, "disagree": 0}, "on_each_pair's_order": {"agree": 0, "disagree": 3}}, "r²SCAN against r²SCAN+rVV10": {"on_each_member's_sign": {"agree": 3, "disagree": 0}, "on_each_pair's_order": {"agree": 3, "disagree": 0}, "mean_difference": 0.27, "mean_absolute_difference_as_percent_of_the_mean_size": 19.6, "mean_absolute_difference_in_changes_between_members_as_percent_of_their_mean_size": 100.0}, "PBEsol against r²SCAN+rVV10": {"on_each_member's_sign": {"agree": 3, "disagree": 0}, "on_each_pair's_order": {"agree": 2, "disagree": 1}, "mean_difference": -0.02, "mean_absolute_difference_as_percent_of_the_mean_size": 1.9, "mean_absolute_difference_in_changes_between_members_as_percent_of_their_mean_size": 77.8}, "LDA against r²SCAN+rVV10": {"on_each_member's_sign": {"agree": 3, "disagree": 0}, "on_each_pair's_order": {"agree": 0, "disagree": 3}, "mean_difference": 0.0333, "mean_absolute_difference_as_percent_of_the_mean_size": 10.1, "mean_absolute_difference_in_changes_between_members_as_percent_of_their_mean_size": 377.8}}}, {"quantity": "the polar phase's d33 with its plane clamped, in pm/V", "methods_and_checks": ["DFT, for one domain at 0 K, from structures that the learned potential PET-MAD proposed. Each functional has its own relaxations. Signs are for an axis along the polarisation, as counted from the fluorite structure. This quantity wasn't checked against measurements in HfO2 or ZrO2."], "members": [{"member": "Hf0.5Zr0.5O2", "r²SCAN+rVV10": -3.72, "r²SCAN": -2.92, "PBEsol": -4.08, "LDA": -3.29}, {"member": "HfO2", "r²SCAN+rVV10": -3.88, "r²SCAN": -3.02, "PBEsol": -4.12, "LDA": -3.08}, {"member": "ZrO2", "r²SCAN+rVV10": -3.79, "r²SCAN": -2.71, "PBEsol": -4.56, "LDA": -4.15}], "agreement": {"margin": 0.05, "all methods": {"on_each_member's_sign": {"agree": 3, "disagree": 0}, "on_each_pair's_order": {"agree": 0, "disagree": 3}}, "r²SCAN against r²SCAN+rVV10": {"on_each_member's_sign": {"agree": 3, "disagree": 0}, "on_each_pair's_order": {"agree": 2, "disagree": 1}, "mean_difference": 0.913, "mean_absolute_difference_as_percent_of_the_mean_size": 24.1, "mean_absolute_difference_in_changes_between_members_as_percent_of_their_mean_size": 175.0}, "PBEsol against r²SCAN+rVV10": {"on_each_member's_sign": {"agree": 3, "disagree": 0}, "on_each_pair's_order": {"agree": 1, "disagree": 1, "too_close_to_tell": 1}, "mean_difference": -0.457, "mean_absolute_difference_as_percent_of_the_mean_size": 12.0, "mean_absolute_difference_in_changes_between_members_as_percent_of_their_mean_size": 331.3}, "LDA against r²SCAN+rVV10": {"on_each_member's_sign": {"agree": 3, "disagree": 0}, "on_each_pair's_order": {"agree": 1, "disagree": 2}, "mean_difference": 0.29, "mean_absolute_difference_as_percent_of_the_mean_size": 14.0, "mean_absolute_difference_in_changes_between_members_as_percent_of_their_mean_size": 725.0}}}, {"quantity": "the tetragonal phase's static permittivity normal to the film, with its fourfold axis in the film's plane", "methods_and_checks": ["DFT, for one domain at 0 K, from structures that the learned potential PET-MAD proposed. Each functional has its own relaxations. Against measurements, the static permittivity of stress-free cells in r²SCAN+rVV10 had errors of −31 to +145% (8 values) in HfO2 and its alloys and −11 to +27% (6 values) in ZrO2 and its alloys."], "members": [{"member": "Hf0.5Zr0.5O2", "note": "In every method the tetragonal cell has distorted with the cell's own period, and only 42 to 76% of the Hf and Zr that could have eight bonds keep them. That can halve its permittivity. The tetragonal phase's atoms moved further after its cell was relaxed, which leaves a stress of 0.5 GPa in r²SCAN+rVV10.", "r²SCAN+rVV10": 49.9, "r²SCAN": 33.8, "PBEsol": 33.1, "LDA": 50.6}, {"member": "HfO2", "note": "In every method the tetragonal cell has distorted with the cell's own period, and only 46% of the Hf and Zr that could have eight bonds keep them. That can halve its permittivity.", "r²SCAN+rVV10": 32.5, "r²SCAN": 34.1, "PBEsol": 35.1, "LDA": 32.2}, {"member": "ZrO2", "note": "In r²SCAN the tetragonal cell has distorted with the cell's own period, and only 69% of the Hf and Zr that could have eight bonds keep them. That can halve its permittivity. The other methods are in a less distorted form.", "r²SCAN+rVV10": 52.3, "r²SCAN": 49.5, "PBEsol": 57.1, "LDA": 45.7}], "agreement": {"margin": 0.5, "all methods": {"on_each_member's_sign": {"agree": 3, "disagree": 0}, "on_each_pair's_order": {"agree": 1, "disagree": 2}}, "r²SCAN against r²SCAN+rVV10": {"on_each_member's_sign": {"agree": 3, "disagree": 0}, "on_each_pair's_order": {"agree": 2, "disagree": 0, "too_close_to_tell": 1}, "mean_difference": -5.77, "mean_absolute_difference_as_percent_of_the_mean_size": 15.2, "mean_absolute_difference_in_changes_between_members_as_percent_of_their_mean_size": 89.4}, "PBEsol against r²SCAN+rVV10": {"on_each_member's_sign": {"agree": 3, "disagree": 0}, "on_each_pair's_order": {"agree": 2, "disagree": 1}, "mean_difference": -3.13, "mean_absolute_difference_as_percent_of_the_mean_size": 18.0, "mean_absolute_difference_in_changes_between_members_as_percent_of_their_mean_size": 109.1}, "LDA against r²SCAN+rVV10": {"on_each_member's_sign": {"agree": 3, "disagree": 0}, "on_each_pair's_order": {"agree": 2, "disagree": 1}, "mean_difference": -2.07, "mean_absolute_difference_as_percent_of_the_mean_size": 5.6, "mean_absolute_difference_in_changes_between_members_as_percent_of_their_mean_size": 36.9}}}, {"quantity": "the monoclinic phase's static permittivity normal to the film, with its long axis (when stress-free) along the film's normal and its twofold axis in the film's plane", "methods_and_checks": ["DFT, for one domain at 0 K, from structures that the learned potential PET-MAD proposed. Each functional has its own relaxations. Against measurements, the static permittivity of stress-free cells in r²SCAN+rVV10 had errors of −31 to +145% (8 values) in HfO2 and its alloys and −11 to +27% (6 values) in ZrO2 and its alloys."], "members": [{"member": "Hf0.5Zr0.5O2", "r²SCAN+rVV10": 15.5, "r²SCAN": 15.8, "PBEsol": 16.1, "LDA": 15.4}, {"member": "HfO2", "r²SCAN+rVV10": 14.6, "r²SCAN": 14.9, "PBEsol": 15.3, "LDA": 14.7}, {"member": "ZrO2", "r²SCAN+rVV10": 16.3, "r²SCAN": 16.6, "PBEsol": 16.9, "LDA": 16.1}], "agreement": {"margin": 0.2, "all methods": {"on_each_member's_sign": {"agree": 3, "disagree": 0}, "on_each_pair's_order": {"agree": 3, "disagree": 0}}, "r²SCAN against r²SCAN+rVV10": {"on_each_member's_sign": {"agree": 3, "disagree": 0}, "on_each_pair's_order": {"agree": 3, "disagree": 0}, "mean_difference": 0.3, "mean_absolute_difference_as_percent_of_the_mean_size": 1.9, "mean_absolute_difference_in_changes_between_members_as_percent_of_their_mean_size": 0.0}, "PBEsol against r²SCAN+rVV10": {"on_each_member's_sign": {"agree": 3, "disagree": 0}, "on_each_pair's_order": {"agree": 3, "disagree": 0}, "mean_difference": 0.633, "mean_absolute_difference_as_percent_of_the_mean_size": 4.1, "mean_absolute_difference_in_changes_between_members_as_percent_of_their_mean_size": 5.9}, "LDA against r²SCAN+rVV10": {"on_each_member's_sign": {"agree": 3, "disagree": 0}, "on_each_pair's_order": {"agree": 3, "disagree": 0}, "mean_difference": -0.0667, "mean_absolute_difference_as_percent_of_the_mean_size": 0.9, "mean_absolute_difference_in_changes_between_members_as_percent_of_their_mean_size": 17.6}}}]}